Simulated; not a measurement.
{"formula": "Pb(SCN)Cl", "space_group": "Pnma", "property": "orbital make-up of the electronic states", "method": {"name": "r²SCAN, with Löwdin's projections of the states", "program": "our DFT code", "known_error": "In our tests on 61 crystals, our DFT code and VASP agreed within 0.05 eV on a centre and 1 point on a share nine times in ten, but another choice of orbitals often changes a share by 10 to 60% of itself, and typically moves a centre by 0.1 eV, or by 0.3 for an early metal's d and 0.7 for a metal's p."}, "notes": ["Our DFT code projects the states on free atoms' orbitals, made orthogonal by Löwdin's method, and our own script averages over energy, so counts and shares are approximate.", "A shell's centre is the mean energy of the middle 80% of its filled states, over all its element's atoms, and its marks are the means around their 10% and 90% points. Its count includes its share of the bonds, so a formally empty shell has one too.", "What a shell has below the lowest energy that is counted, as in the 2s bands of N, O and F, is left out, so its count can be short.", "Energies are from the valence-band top, and states are counted down to −12 eV, or −17 for Pb 6s. A shell may have gaps between its marks, so its centre is a mean and needn't be a level. Weight in a distant band can pull a mark far out, and the centre too.", "The shares of the highest filled and the lowest empty state are means over any states that are degenerate with them. Those within 0.3 eV can differ, since a flatter band nearby can outweigh that state.", "The rest of the states lies in shells that aren't named, such as most elements' outer s, or in no orbital, as between the atoms.", "These states are calculated without spin–orbit coupling, which would split Pb 6p.", "The remaining notes are on the crystal's structure and ground state.", "Without spin–orbit coupling, the gap in r²SCAN of a halide of Tl or Pb is typically about 10% too narrow.", "With spin–orbit coupling a gap in r²SCAN is usually too narrow, so it needn't be nearer the real one than the gap without."], "values": {"filled_shells": {"Pb 6s": {"electrons_per_atom": 2.0, "centre_eV": -6.29, "lower_mark_eV": -7.9, "upper_mark_eV": -1.3}, "Pb 6p": {"electrons_per_atom": 1.0, "centre_eV": -3.17, "lower_mark_eV": -5.9, "upper_mark_eV": -1.1}, "C 2p": {"electrons_per_atom": 2.1, "centre_eV": -4.04, "lower_mark_eV": -5.1, "upper_mark_eV": -2.9}, "N 2p": {"electrons_per_atom": 3.7, "centre_eV": -3.35, "lower_mark_eV": -5.7, "upper_mark_eV": -0.5}, "S 3p": {"electrons_per_atom": 4.2, "centre_eV": -2.29, "lower_mark_eV": -6.4, "upper_mark_eV": -0.3}, "Cl 3p": {"electrons_per_atom": 5.5, "centre_eV": -2.04, "lower_mark_eV": -3.7, "upper_mark_eV": -1.1}}, "shares_within_0.3_eV_of_the_valence_band_top_percent": {"S 3p": 58, "N 2p": 21, "Cl 3p": 10, "Pb 6s": 8, "Pb 6p": 1, "the rest": 1}, "shares_within_0.3_eV_of_the_conduction_band_bottom_percent": {"Pb 6p": 56, "C 2p": 17, "N 2p": 10, "Cl 3p": 4, "S 3p": 2, "the rest": 10}, "shares_of_the_highest_filled_state_percent": {"S 3p": 62, "N 2p": 20, "Pb 6s": 11, "Cl 3p": 5, "the rest": 1}, "shares_of_the_lowest_empty_state_percent": {"Pb 6p": 49, "C 2p": 18, "N 2p": 18, "Cl 3p": 5, "S 3p": 1, "the rest": 9}}, "structure": {"cell": {"a": 10.133, "b": 4.225, "c": 9.853}, "sites": [["Pb", "4c", 0.1957, 0.25, 0.0728], ["C", "4c", 0.0193, 0.25, 0.6405], ["N", "4c", 0.1295, 0.25, 0.6032], ["S", "4c", 0.3659, 0.25, 0.8092], ["Cl", "4c", 0.4026, 0.25, 0.3978]], "relaxed_in": "r²SCAN", "starting_structure": "a measured one from the Crystallography Open Database"}, "ground_state": {"method": "r²SCAN", "program": "our DFT code", "energy_above_hull_meV_per_atom": 174, "magnetic_order": "none"}, "run_times": {"this_property": ["Our DFT code, r²SCAN single point with density of states (20 atoms, 54 k-points, 468-point k-mesh for the density of states): 35 s on 16 vCPUs (AMD EPYC)."]}}